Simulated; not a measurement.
{"formula": "Cu2O3", "space_group": "R-3c", "property": "relaxed structure and formation energy", "method": {"name": "r²SCAN", "program": "dft", "known_error": "On oxides and halides in our tests, it missed measured formation enthalpies by 0.07 eV per atom and volumes by 1% on average. Its competing phases and elements may have used any of our builds. Put on one zero, their energies agreed within 0.13 meV per atom in nine of ten, but about one magnetic run in fifty ended in another state."}, "notes": ["A learned potential took the relaxation's first steps, and DFT finished it. No distortion of lower symmetry was looked for, except any that an order of spins or orbitals brings, so the crystal may be unstable against one.", "The hull is built from a list of measured and predicted phases of these elements, in the same method. Most of those were relaxed by a learned potential and then loosely by DFT, which in a few left the potential's cell as it was.", "In our tests the cohesive energies of 22 transition metals missed by 0.4 eV per atom on average, and a compound carries its elements' errors in proportion.", "The formation energy is relative to fcc Cu and O₂ molecules.", "r²SCAN can choose the wrong magnetic order, or give one to a crystal that really has none."], "caution": "Some of these results are doubtful; see the notes after them.", "structure": {"cell": {"a": 4.915, "c": 13.437}, "sites": [["Cu", "12c", 0, 0, 0.1521], ["O", "18e", 0.3055, 0, 0.25]], "relaxed_in": "r²SCAN", "before_relaxation": {"source": "a calculated one from the Alexandria database", "space_group": "R-3c", "cell": {"a": 4.992, "c": 13.537}, "sites": [["Cu", "12c", 0, 0, 0.1512], ["O", "18e", 0.3055, 0, 0.25]]}}, "values": {"formation_energy_eV_per_atom": -0.559, "energy_above_hull_meV_per_atom": 66, "cohesive_energy_eV_per_atom": 3.82, "band_gap_eV": 0.66, "gap_is_direct": false, "least_direct_gap_eV": 0.72, "density_g_per_cm3": 6.2, "volume_Å3_per_atom": 9.37, "magnetic_order": "antiferromagnetic", "kind_of_order_is_decided_in_this_method": true, "net_moment_μB_per_formula_unit": 0.0, "dimensions_of_bonding": 3, "is_polar": false, "nearest_neighbours_Å": {"Cu–O": 1.94}, "neighbours": {"Cu": "6 O (3 at 1.94 and 3 at 2.00 Å) [CuO₆ octahedron, angles 81 to 99°]", "O": "4 Cu (2 at 1.94 and 2 at 2.00 Å)"}, "shortest_distances_of_other_pairs_Å": {"Cu–Cu": 2.63}, "lowest_mixture_of_other_formulas": [{"formula": "Cu3O4", "space_group": "P2_1/c", "share_of_atoms": 0.933, "formation_energy_eV_per_atom": -0.668, "structure_is_by_analogy": true}, {"formula": "O2", "space_group": "C2/m", "share_of_atoms": 0.067, "formation_energy_eV_per_atom": -0.028, "structure_is_from": "the Materials Project"}], "energy_above_that_mixture_meV_per_atom": 66}, "notes_on_the_results": {"notes": ["Through its 6 O, Cu shares a face with 1 Cu, edges with 3 Cu, and corners with 9 Cu (Cu–O–Cu 121 to 133°).", "Another structure of this formula, one from the Materials Project in space group Fdd2, lies 7 meV per atom above the crystal.", "The band gap is indirect, from a point near k = (0.24, 0.12, 0.67) to a point near k = (0.2, 0.28, 1). At their nearest, the two edges' k-points lie 0.26 Å⁻¹ apart. The least direct gap lies at a point near k = (0.27, 0.12, 0.7). Here k is in the reciprocal axes of the conventional cell.", "Without a U, the gap in r²SCAN of a compound with moments on an open d shell can be several times too narrow."]}, "run_times": {"relaxation_and_ground_state": ["The learned potential PET-MAD, first guess at the structure, which DFT may not use (10 atoms): 11 s on 4 vCPUs (AMD EPYC).", "r²SCAN single point, 10 runs (10 atoms): from 6 s (7×7×7 k-mesh, light settings) to 19 s (7×7×7 k-mesh, spin-polarised, light settings) on 4 vCPUs (AMD EPYC), summing to 2.1 min.", "r²SCAN single point, 7 runs (spin-polarised): from 7 s (20 atoms, 200 k-points, light settings) to 11 s (20 atoms, 216 k-points, light settings) on 16 vCPUs (AMD EPYC), summing to 66 s.", "r²SCAN relaxation, 3 runs (10 atoms, spin-polarised): from 8 s (432 k-points, 7 steps) to 13 s (6×6×6 k-mesh, 6 steps) on 16 vCPUs (AMD EPYC), summing to 29 s.", "r²SCAN single point with band energies, 3 runs (10 atoms, 432 k-points, spin-polarised): from 8 s (bands at 30 k-points) to 11 s (bands at 250 k-points) on 16 vCPUs (AMD EPYC), summing to 28 s.", "Together these used 42 vCPU-minutes."]}}